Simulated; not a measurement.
{"material": "amorphous Al₃₂Zr₂₉Hf₂₇Ti₁₂ oxide", "family": "amorphous high-κ oxides", "design": {"base": "Al", "second": "Hf", "second_percent": 27, "third": "Zr", "third_percent": 29, "fourth": "Ti", "fourth_percent": 12, "nitrogen": 0}, "nominal_atomic_percent": {"Al": 11.27, "Hf": 9.51, "O": 64.79, "Ti": 4.23, "Zr": 10.21}, "method": "One cell of this glass, which learned potentials quenched from the melt and DFT then relaxed. One cell's values scatter about the glass's. Springs kept the hot anions from pairing. So fast a quench leaves more disorder than a real glass has, and the composition may really crystallise or unmix. VASP then calculated the cells in r²SCAN+rVV10 at one k-point, without spin. A cell counts as relaxed if no force is over 0.15 eV/Å. A learned potential proposes how the ions follow a strain or a field, and directions in which it slides are pinned. That can leave one cell's modulus a fifth too high. The moduli are Voigt's averages, an upper bound. Neighbours are counted within 1.32 times the cation's usual distance to its three nearest anions, and their means are over the cations. The mean bond length averages each kind of bond's median. The formation energy is from the elements' crystals and molecules, whose runs had their own cutoff and k-meshes, with no correction. The electrons' responses are plain r²SCAN's. The spectrum is of independent electrons on a finer mesh, with the empty bands raised by HSE06's shift. Tauc's line is fitted where α is 30,000 to 200,000 per cm, and no gap is given where it ends well below the cells' lowest transitions. The index is at 633 nm, from ε∞ in a finite field, with that spectrum's dispersion.", "check_against_measurements": {"summary": "Against measurements on dense films and bulk glasses of oxides and oxynitrides, this method's mean error, and its root-mean-square error in a change, were: density 1% low and 5% (45 cases); Young's modulus 18% low and 21% (29 cases); index 1% high and 3% (34 cases); dielectric constant κ 3% low and 37% (76 cases); Tauc gap 13% low and 23% (31 cases, and 1 with no value). Over amorphous materials of all sorts, they were 1% high and 2% for 50 bond lengths, and 1% high and 13% for 53 coordination numbers. No formation energy or thermal conductivity was compared.", "properties": {"density": {"bar": "met", "least_change_taken_as_resolved": "12%"}, "Young's modulus": {"bar": "missed, with an error in a change of 21% (23% among films), against a bar of 11% and 64% for predicting no change", "least_change_taken_as_resolved": "26%"}, "refractive index": {"bar": "missed, with an error in a change of 4.1% among films, against a bar of 3.5% and 19% for predicting no change", "least_change_taken_as_resolved": "7%"}, "dielectric constant κ": {"bar": "missed, with an error in a change of 37% (45% among films), against a bar of 15% and 90% for predicting no change", "least_change_taken_as_resolved": "57%"}, "Tauc gap": {"bar": "missed, with an error in a change of 23%, against a bar of 9% and 39% for predicting no change", "least_change_taken_as_resolved": "26%"}, "mean bond length": {"bar": "missed, with an error in a change of 2.7% among films, against a bar of 2% and 22% for predicting no change", "least_change_taken_as_resolved": "4%"}, "mean coordination number": {"bar": "missed, with an error in a change of 13% (15% among films), against a bar of 10% and 69% for predicting no change", "least_change_taken_as_resolved": "17%"}}}, "atoms_in_the_cell": {"Al": 12, "Hf": 9, "O": 64, "Ti": 4, "Zr": 10}, "density_g_per_cm3": 5.964, "youngs_modulus_gpa": 151.631, "mean_coordination": 5.857, "mean_bond_length_angstrom": 2.015, "formation_energy_ev_per_atom": -3.495, "bulk_modulus_gpa": 126.411, "shear_modulus_gpa": 58.316, "failures": [], "structure_from_the_learned_potential": {"cubic_cell_side_angstrom": 10.434, "positions_angstrom": {"Al": [[2.732, 1.992, 1.508], [3.54, 0.266, 8.185], [2.564, 5.189, 0.749], [7.211, 3.815, 5.063], [9.086, 4.654, 6.758], [6.623, 0.912, 3.9], [5.703, 1.492, 0.831], [0.613, 7.147, 1.035], [6.985, 6.461, 4.34], [9.563, 5.84, 3.929], [7.019, 4.082, 10.238], [4.952, 9.342, 3.526]], "Hf": [[4.103, 6.726, 5.6], [6.117, 9.351, 9.439], [8.559, 0.848, 1.109], [6.467, 2.361, 7.913], [1.99, 4.199, 4.085], [1.079, 2.583, 7.454], [0.363, 7.214, 6.96], [4.419, 1.818, 5.614], [9.962, 2.18, 4.27]], "O": [[4.857, 9.531, 7.683], [4.595, 6.316, 7.52], [2.331, 3.299, 0.3], [9.37, 7.165, 0.269], [9.008, 6.318, 7.774], [6.841, 7.012, 2.537], [2.17, 9.207, 3.16], [2.579, 9.346, 9.006], [8.534, 7.458, 4.189], [2.849, 0.544, 6.35], [5.419, 3.423, 9.377], [7.666, 4.011, 8.331], [10.228, 1.027, 7.886], [4.767, 7.867, 9.81], [5.011, 0.453, 10.055], [6.226, 0.94, 5.851], [8.788, 3.144, 5.711], [7.115, 8.205, 8.056], [2.706, 3.824, 7.656], [0.063, 4.349, 3.329], [1.103, 2.908, 5.488], [4.48, 1.809, 7.777], [4.595, 0.612, 3.916], [3.583, 5.305, 9.768], [8.482, 9.523, 6.286], [8.825, 4.221, 0.373], [5.979, 4.717, 1.284], [7.18, 0.392, 8.195], [7.943, 4.982, 3.796], [0.438, 0.374, 4.583], [7.052, 8.38, 0.546], [2.461, 7.085, 0.871], [6.376, 2.752, 3.841], [6.611, 9.472, 4.176], [6.186, 7.384, 5.752], [9.157, 2.31, 2.395], [6.684, 0.665, 2.052], [9.022, 10.151, 9.921], [6.887, 5.919, 9.774], [2.527, 0.357, 0.919], [10.182, 5.673, 5.643], [10.377, 8.867, 8.121], [2.49, 5.858, 4.919], [3.133, 4.806, 2.383], [0.758, 5.284, 0.622], [4.445, 2.369, 1.665], [2.441, 7.745, 6.775], [10.304, 4.027, 8.018], [5.873, 3.355, 6.281], [3.71, 3.233, 4.426], [5.296, 5.612, 4.229], [1.517, 2.464, 2.703], [0.023, 1.599, 0.361], [2.257, 1.503, 8.844], [4.028, 8.602, 4.865], [8.399, 0.898, 4.284], [1.122, 6.491, 8.73], [0.394, 8.406, 5.314], [8.931, 9.516, 2.279], [10.166, 6.916, 2.561], [7.476, 5.32, 6.093], [4.531, 8.569, 1.999], [0.872, 8.909, 0.736], [7.212, 2.177, 0.107]], "Ti": [[9.022, 10.112, 8.016], [2.709, 9.021, 1.518], [3.543, 3.334, 9.111], [8.445, 7.787, 1.89]], "Zr": [[5.047, 4.02, 2.908], [2.074, 9.485, 5.158], [0.91, 10.37, 9.783], [3.086, 7.223, 8.761], [9.635, 5.551, 9.52], [9.22, 9.44, 4.406], [6.418, 9.363, 6.349], [6.702, 6.241, 7.729], [5.701, 6.821, 0.86], [0.082, 3.393, 1.334]]}}, "structure_relaxed_by_dft": {"cubic_cell_side_angstrom": 10.415, "positions_angstrom": {"Al": [[2.701, 1.988, 1.523], [3.566, 0.286, 8.218], [2.544, 5.182, 0.762], [7.201, 3.799, 5.028], [9.063, 4.608, 6.749], [6.612, 0.906, 3.89], [5.669, 1.48, 0.822], [0.608, 7.139, 1.03], [6.975, 6.436, 4.344], [9.536, 5.827, 3.912], [6.998, 4.079, 10.234], [4.93, 9.324, 3.519]], "Hf": [[4.103, 6.725, 5.606], [6.11, 9.343, 9.415], [8.54, 0.847, 1.11], [6.475, 2.357, 7.872], [1.954, 4.213, 4.113], [1.108, 2.558, 7.444], [0.385, 7.162, 6.922], [4.408, 1.829, 5.606], [9.957, 2.147, 4.245]], "O": [[4.846, 9.513, 7.667], [4.594, 6.299, 7.522], [2.297, 3.308, 0.323], [9.35, 7.166, 0.253], [9.0, 6.311, 7.731], [6.848, 7.014, 2.531], [2.182, 9.184, 3.168], [2.583, 9.335, 8.995], [8.524, 7.422, 4.239], [2.819, 0.583, 6.366], [5.429, 3.442, 9.34], [7.681, 4.023, 8.274], [10.248, 1.007, 7.879], [4.76, 7.857, 9.801], [4.965, 0.462, 10.008], [6.227, 0.947, 5.83], [8.764, 3.116, 5.687], [7.107, 8.196, 8.046], [2.724, 3.812, 7.637], [0.058, 4.349, 3.301], [1.087, 2.896, 5.485], [4.499, 1.808, 7.751], [4.571, 0.61, 3.916], [3.581, 5.285, 9.769], [8.467, 9.509, 6.27], [8.797, 4.206, 0.359], [5.941, 4.72, 1.279], [7.169, 0.387, 8.168], [7.922, 4.961, 3.762], [0.447, 0.353, 4.577], [7.037, 8.383, 0.538], [2.456, 7.065, 0.878], [6.347, 2.737, 3.821], [6.589, 9.446, 4.167], [6.175, 7.364, 5.751], [9.126, 2.313, 2.383], [6.651, 0.65, 2.038], [9.01, 10.134, 9.897], [6.892, 5.906, 9.757], [2.518, 0.356, 0.936], [10.177, 5.616, 5.621], [10.369, 8.829, 8.086], [2.475, 5.879, 4.926], [3.1, 4.8, 2.398], [0.74, 5.291, 0.624], [4.418, 2.371, 1.653], [2.454, 7.747, 6.773], [10.304, 4.006, 8.001], [5.858, 3.358, 6.25], [3.682, 3.249, 4.436], [5.281, 5.617, 4.213], [1.491, 2.445, 2.726], [0.024, 1.585, 0.374], [2.279, 1.508, 8.866], [4.032, 8.6, 4.878], [8.387, 0.876, 4.257], [1.128, 6.466, 8.716], [0.409, 8.368, 5.298], [8.92, 9.511, 2.266], [10.142, 6.927, 2.56], [7.468, 5.31, 6.054], [4.521, 8.523, 2.004], [0.872, 8.892, 0.732], [7.181, 2.168, 0.097]], "Ti": [[9.028, 10.069, 8.001], [2.7, 9.005, 1.522], [3.552, 3.368, 9.118], [8.425, 7.79, 1.847]], "Zr": [[5.003, 4.016, 2.914], [2.078, 9.477, 5.173], [0.914, 10.366, 9.764], [3.082, 7.231, 8.744], [9.61, 5.538, 9.484], [9.211, 9.4, 4.396], [6.404, 9.354, 6.332], [6.708, 6.226, 7.704], [5.688, 6.806, 0.869], [0.077, 3.399, 1.33]]}}, "run_times": ["melt and quench on the learned potential PET-MAD-S 1.6 (with VASP's single points, to correct its pressure), 6 runs (97 to 102 atoms): 4,046 to 10,409 s each on 4 vCPUs (AMD EPYC, Intel Xeon).", "r²SCAN+rVV10 relaxation in VASP, 6 runs (97 to 102 atoms): 476 to 1,101 s each on 16 vCPUs (AMD EPYC).", "r²SCAN response to a field in VASP, 4 runs (97 to 102 atoms): 1,205 to 2,004 s each on 16 vCPUs (AMD EPYC, Intel Xeon).", "r²SCAN+rVV10 force constants in VASP, 4 runs (97 to 102 atoms): 676 to 791 s each on 16 vCPUs (AMD EPYC, Intel Xeon).", "r²SCAN+rVV10 elastic constants in VASP, 6 runs (97 to 102 atoms): 1,057 to 2,241 s each on 16 vCPUs (AMD EPYC, Intel Xeon).", "HSE06 levels in VASP, 4 runs (97 to 102 atoms): 208 to 320 s each on 16 vCPUs (AMD EPYC).", "r²SCAN optical spectrum in VASP, 4 runs (97 to 102 atoms): 683 to 1,201 s each on 16 vCPUs (AMD EPYC, Intel Xeon)."]}